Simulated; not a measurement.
{"formula": "BaCuSb2Te4", "space_group": "Cmcm", "property": "electric field gradients and quadrupole couplings", "method": {"name": "r²SCAN+rVV10", "program": "dft", "known_error": "In our tests on 74 crystals, 83 quadrupole couplings of various elements lay typically 10% from the measured ones, and within 25% four times in five, though small ones can be far off."}, "notes": ["The gradients are for atoms at rest. Vzz is the tensor's principal value of largest size. A coupling is the size of eQVzz/h, for the isotope's tabulated quadrupole moment Q (Stone, IAEA, INDC(NDS)-0833, 2021). A site's number counts its element's sites in the structure's order.", "Spin–orbit coupling is left out, which can move the gradients at and beside Sb and Te. In our tests it moved some heavy elements' by next to nothing, and Bi's in Bi₂Se₃ by over half."], "caution": "Some of these results are doubtful; see the notes after them.", "structure": {"cell": {"a": 4.675, "b": 14.115, "c": 15.261}, "sites": [["Ba", "4c", 0, 0.1147, 0.25], ["Cu", "4c", 0, 0.8521, 0.25], ["Sb", "8f", 0, 0.3693, 0.0525], ["Te", "4a", 0, 0, 0], ["Te", "4c", 0, 0.4321, 0.25], ["Te", "8f", 0, 0.2665, 0.6142]], "relaxed_in": "r²SCAN+rVV10", "starting_structure": "a calculated one from the Alexandria database"}, "values": {"sites": {"Ba": {"Vzz_1e21_V_per_m2": -3.6, "asymmetry": 0.66, "isotope": "137Ba", "quadrupole_coupling_size_MHz": 20.5, "highest_NQR_line_MHz": 11.0}, "Cu": {"Vzz_1e21_V_per_m2": -2.75, "asymmetry": 0.12, "Vzz_axis": "along a", "isotope": "63Cu", "quadrupole_coupling_size_MHz": 14.6, "highest_NQR_line_MHz": 7.32}, "Sb": {"Vzz_1e21_V_per_m2": 8.79, "asymmetry": 0.52, "isotope": "121Sb", "quadrupole_coupling_size_MHz": 115, "highest_NQR_line_MHz": 33.1}, "Te1": {"Vzz_1e21_V_per_m2": -47.2, "asymmetry": 0.37}, "Te2": {"Vzz_1e21_V_per_m2": -19.3, "asymmetry": 0.86}, "Te3": {"Vzz_1e21_V_per_m2": 15.4, "asymmetry": 0.56}}}, "ground_state": {"method": "r²SCAN+rVV10", "program": "dft", "energy_above_hull_meV_per_atom": 105, "magnetic_order": "none"}, "notes_on_the_results": {"notes": ["By Löwdin's projections, Cu's d orbitals hold 9.84 electrons, and dxy + dx²−y² − (dxz + dyz)/2 − dz² is +0.01, with z along the axis of Vzz. These counts move charge from anions to cations, so they compare only between sites with like neighbours, and to about 0.03 electron. A positive imbalance makes Vzz more positive, but uneven p orbitals, which aren't counted, often outweigh it.", "At Ba, Sb, Te1, Te2 and Te3, a coarser mesh of k-points may change the gradient by up to a quarter, or by 0.04 × 10²¹ V/m² where it is small.", "Where the asymmetry is near 1, Vzz's sign and axis say little."]}, "run_times": {"this_property": ["r²SCAN+rVV10 single point with electric field gradients, 2 runs (16 atoms): 14 s (192 k-points) and 78 s (450 k-points) on 16 vCPUs.", "r²SCAN+rVV10 single point (16 atoms, 192 k-points): 69 s on 16 vCPUs (Intel Xeon).", "Together these used 43 vCPU-minutes."]}}